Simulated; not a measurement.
{"formula": "Cs3MgF5", "space_group": "I4/mcm", "property": "orbital make-up of the electronic states", "method": {"name": "r²SCAN, with Löwdin's projections of the states", "program": "our DFT code", "known_error": "In our tests on 61 crystals, our DFT code and VASP agreed within 0.05 eV on a centre and 1 point on a share nine times in ten, but another choice of orbitals often changes a share by 10 to 60% of itself, and typically moves a centre by 0.1 eV, or by 0.3 for an early metal's d and 0.7 for a metal's p."}, "notes": ["Our DFT code projects the states on free atoms' orbitals, made orthogonal by Löwdin's method, and our own script averages over energy, so counts and shares are approximate.", "A shell's centre is the mean energy of the middle 80% of its filled states, over all its element's atoms, and its marks are the means around their 10% and 90% points. Its count includes its share of the bonds, so a formally empty shell has one too.", "What a shell has below the lowest energy that is counted, as in the 2s bands of N, O and F, is left out, so its count can be short.", "Energies are from the valence-band top, and states are counted down to −12 eV, or −17 for Cs 5p. A shell may have gaps between its marks, so its centre is a mean and needn't be a level. Weight in a distant band can pull a mark far out, and the centre too.", "The shares of the highest filled and the lowest empty state are means over any states that are degenerate with them. Those within 0.3 eV can differ, since a flatter band nearby can outweigh that state.", "The empty d shell of Cs isn't projected on, so the other atoms' shares take in part of that weight.", "These states are calculated without spin–orbit coupling, which would split Cs 5p.", "The remaining notes are on the crystal's structure and ground state.", "The gap of a halide in r²SCAN is typically 25 to 35% too narrow, by our tests."], "caution": "Some of these results are doubtful; see the notes after them.", "structure": {"cell": {"a": 7.968, "c": 12.624}, "sites": [["Cs", "4a", 0, 0, 0.25], ["Cs", "8h", 0.1789, 0.6789, 0], ["Mg", "4b", 0, 0.5, 0.25], ["F", "4c", 0, 0, 0], ["F", "16l", 0.1318, 0.6318, 0.3385]], "relaxed_in": "r²SCAN", "starting_structure": "a calculated one from the Alexandria database"}, "values": {"filled_shells": {"Cs 5p": {"electrons_per_atom": 5.9, "centre_eV": -5.61, "lower_mark_eV": -6.0, "upper_mark_eV": -4.6}, "F 2p": {"electrons_per_atom": 5.8, "centre_eV": -1.71, "lower_mark_eV": -2.7, "upper_mark_eV": -0.3}}, "shares_within_0.3_eV_of_the_valence_band_top_percent": {"F 2p": 93, "the rest": 7}, "shares_within_0.3_eV_of_the_conduction_band_bottom_percent": {"F 2p": 2, "the rest": 98}, "shares_of_the_highest_filled_state_percent": {"F 2p": 92, "the rest": 8}, "shares_of_the_lowest_empty_state_percent": {"F 2p": 1, "the rest": 99}}, "ground_state": {"method": "r²SCAN", "program": "our DFT code", "energy_above_hull_meV_per_atom": 48, "magnetic_order": "none"}, "notes_on_the_results": {"notes": ["The highest energy at which Cs 5p holds most of the states is −4.97 eV, and the next band begins 1.90 eV above that.", "The rest of the states lies in shells that aren't named, such as most elements' outer s, or in no orbital, as between the atoms. At the conduction-band bottom it is so large that the named shells are a poor description. Most metals' empty p shells aren't projected on, so their neighbours' counts and shares take in part of that weight."]}, "run_times": {"this_property": ["Our DFT code, r²SCAN single point with density of states (18 atoms, 4×4×4 k-mesh, 9×9×9 k-mesh for the density of states): 31 s on 16 vCPUs (Intel Xeon)."]}}